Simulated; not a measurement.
{"formula": "YMnFeB2", "space_group": "I-4m2", "property": "altermagnetism and spin splitting", "method": {"name": "r²SCAN", "program": "dft", "known_error": "Its classing of a given order agreed with a second analysis for all 137 antiferromagnets in our tests, so it is as sure as the calculated order and structure."}, "notes": ["The remaining notes are on the crystal's structure and ground state.", "r²SCAN puts the magnetic metals Cr, Fe and Co too low in energy beside many of their compounds, so one that has been made can seem unstable, most of all where that element is among its competing phases.", "r²SCAN can give a metal moments that are too large, or that the real one lacks, and can choose the wrong order."], "caution": "The crystal's structure or ground state is in some doubt; see the notes after the results.", "structure": {"cell": {"a": 3.517, "c": 9.968}, "sites": [["Y", "2a", 0, 0, 0], ["Mn", "2c", 0, 0.5, 0.25], ["Fe", "2d", 0, 0.5, 0.75], ["B", "4e", 0, 0, 0.3631]], "relaxed_in": "r²SCAN", "starting_structure": "a calculated one from the Alexandria database"}, "values": {"is_altermagnet": false, "largest_spin_moment_within_a_sphere_μB": 2.01}, "ground_state": {"method": "r²SCAN", "program": "dft", "energy_above_hull_meV_per_atom": 58, "magnetic_order": "antiferromagnetic", "kind_of_order_is_decided_in_this_method": false}, "notes_on_the_results": {"notes": ["In the calculated order, spins are parallel out to 3.52 Å, and opposed in all of the Fe–Mn pairs at 4.98 Å and in none at 5.56 Å. The real crystal's pattern can be another.", "It isn't an altermagnet, since a translation takes one spin's atoms to the other's, which makes the two spins' bands the same at every k-point. None of the orders that were searched is one.", "The remaining notes are on the crystal's structure and ground state.", "The magnetic order is undecided, since the lowest states are too close to rank with confidence."]}}